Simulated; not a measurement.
{"formula": "GeAsSe", "space_group": "Pnna", "property": "point defect", "of": {"defect": "S on Se's site"}, "method": {"name": "HSE06 supercell at one k-point, with the atoms relaxed from where r²SCAN+rVV10 left them after a search in PBEsol, and corrected for its size, with r²SCAN+rVV10's changes of energy in a larger supercell of 96 atoms", "program": "VASP 6.6.1, with our DFT code for the band gap and the permittivities, and pydefect 0.10.1 for the correction", "known_error": "This sort of defect wasn't checked systematically, but donors' levels deeper than 0.1 eV were 0.3 eV from measured ones on average, and anion vacancies' 0.5 eV; those tests had no larger supercell and no relaxation in the hybrid."}, "notes": ["Charges from +2 to −2 were calculated, in a supercell of 48 atoms whose images lie 10.2 Å apart. There, at one mean-value k-point, away from Γ, VASP relaxed 20 defect structures with PBEsol, and then, with r²SCAN+rVV10, the best at each charge that the defect held. A relaxation stops, often at its first step in the second functional, once it is predicted to gain under 4 meV more in the first or 8 meV in the second, and that gain is counted. One that runs out of steps may have up to 50 meV left. The size correction (after Kumagai and Oba) uses a static permittivity of 7.4 to 12.9 by axis.", "An electron that might trap itself beside it wasn't sought. Only the nearest neighbours are listed, so longer bonds may be left out.", "The remaining notes are on the crystal's structure and ground state.", "The gap in r²SCAN+rVV10 is typically 20 to 30% too narrow, by our tests."], "caution": "Some of these results are doubtful; see the notes after them.", "values": {"host_band_gap_eV": 2.31, "stable_charges": [0], "further_charges_may_be_stable": true, "transition_levels": []}, "structure": {"cell": {"a": 5.085, "b": 10.188, "c": 11.907}, "sites": [["Ge", "4c", 0.25, 0, 0.2343], ["Ge", "4d", 0.7052, 0.25, 0.25], ["As", "8e", 0.0785, 0.5855, 0.8688], ["Se", "8e", 0.0716, 0.6566, 0.39]], "relaxed_in": "r²SCAN+rVV10", "starting_structure": "a measured one from the Crystallography Open Database"}, "ground_state": {"method": "r²SCAN+rVV10", "program": "our DFT code", "energy_above_hull_meV_per_atom": 0, "magnetic_order": "none"}, "notes_on_the_results": {"notes": ["VASP then relaxed the perfect cell and four of the defect's structures in HSE06, on the same lattice but without dispersion forces. The perfect cell's atoms moved by up to 0.03 Å, which gained 0.04 eV, and the defect's structures were given the same moves beforehand. The valence-band top is the perfect cell's highest level, moved by r²SCAN's step from its k-point to the true top. The gap of 2.31 eV is HSE06's by our DFT code on r²SCAN's structure, plus the 0.04 eV by which relaxing widened it at the cell's k-point.", "The study in r²SCAN has these doubts. At a charge of −2, but for the move of the conduction-band bottom to HSE06's, electrons are bound hardly more deeply than in the perfect crystal, if at all, and may lie on the host. So that charge isn't counted. Whether a charge more negative than 0 is stable isn't known, since that turns on an energy that this method can't give. The hybrid started only from its structures, so a level beside a charge of −2 isn't settled here either.", "With r²SCAN+rVV10, VASP also relaxed the states that are stable or nearly so in a larger supercell, of 96 atoms whose images lie 14.4 Å apart, and corrected them likewise. That changed their energies by −0.02 eV at 0 and +0.29 eV at −2. HSE06 wasn't run in that cell, and its energies at those charges are given the same changes.", "The defect is neutral at every Fermi level, with no level found in the gap. No positive state was found to be stable in the gap (though the crossing (+2/0) lies only 0.38 eV inside the valence band). No negative state was found to be stable in the gap (though the crossing (0/−2) lies only 0.08 eV inside the conduction band).", "Counting from the valence-band top, the study from r²SCAN+rVV10's energies, in HSE06's gap of 2.27 eV on r²SCAN's structure, has (0/−2) unsettled at 2.20 eV. Not all of that study's levels are settled.", "At a charge of 0, it has 2 Ge at 2.24 Å, where Se had 2 Ge at 2.36 Å.", "At a charge of +2 it can rearrange, but the best such structure that was found misses being stable by 0.76 eV where it comes nearest: it has 1 Se at 2.23 Å and 1 Ge at 2.30 Å, where Se had 2 Ge at 2.36 Å, and lies 0.9 Å off the site, and one Ge atom has moved 1.2 Å away from the defect's site.", "The defect's own relaxation in HSE06 gained 0.02 eV at +2, 0.02 eV at +1, 0.01 eV at 0 and 0.04 eV at −2."]}, "run_times": {"this_property": ["Our DFT code, r²SCAN single point (24 atoms, 16 k-points): 13 s on 4 vCPUs (AMD EPYC).", "Our DFT code, r²SCAN single point (24 atoms, 72 k-points): 9 s on 16 vCPUs (AMD EPYC).", "Our DFT code, r²SCAN single point with band energies, 3 runs (24 atoms, 16 k-points): from 11 s (bands at 36 k-points) to 13 s (bands at 52 k-points) on 16 vCPUs (AMD EPYC), summing to 36 s.", "Our DFT code, r²SCAN single point with band energies (24 atoms, 32 k-points, bands at 4 k-points): 28 s on 4 vCPUs (AMD EPYC).", "Our DFT code, HSE06 single point with band energies (24 atoms, 20 k-points, bands at 10 k-points): 6.6 min on 32 vCPUs (AMD EPYC).", "Our DFT code, r²SCAN DFPT Γ-point phonons, permittivity and Born charges with their ground state (24 atoms, 36 k-points, further k-points of its own for the field's response): 2.3 min on 16 vCPUs (AMD EPYC).", "pydefect, finite-size charge corrections, 25 runs: 2 to 3 s each on 4 vCPUs, summing to 56 s.", "Its runs, timed or not, include those on the perfect crystal, and the semilocal search for the defect's structures."]}}